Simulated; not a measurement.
{"formula": "Sm3IrO7", "space_group": "Pm", "property": "phonon spectrum", "method": {"name": "harmonic phonons by finite displacements in r²SCAN", "program": "Our DFT code for the forces and phonopy 4.13 for the interpolation, with our own scripts for the force constants and sums", "known_error": "In our tests of r²SCAN, 11 of 136 crystals with a measured structure had an imaginary mode, and in 7 crystals whose lowest mode was at 20i to 73i cm⁻¹, VASP's lay within 9 cm⁻¹ of it."}, "notes": ["The force constants are from frozen waves at 8 distinct wavevectors, on a superlattice that is at least 13 Å across.", "The LO–TO splitting is from Born charges and ε∞ found by perturbation theory in our DFT code with PBEsol+U, on the crystal as relaxed in PBEsol+U, with a U of 2.5 eV on Ir, so the longitudinal modes and the highest frequency are less sure than the rest.", "The optical frequencies at Γ are without the shift of the longitudinal modes.", "The zone's boundary is listed only where a wave doubles the cell.", "The dispersion's lines are in the reciprocal axes of the conventional cell, and run from Γ up to the wave that doubles the primitive cell. A point with * is interpolated, which is least sure for the lowest branches, and can make a real mode imaginary. At ζ = 0 the longitudinal modes have their shift for that direction.", "A negative frequency is an imaginary one.", "Wavevectors q are in the reciprocal axes of the conventional cell.", "Our tests of these vibrations against measurement had no crystal with a partly filled 4f shell in the core.", "The values leave out spin–orbit coupling.", "The remaining notes are on the crystal's structure and ground state.", "The crystal's structure is within 0.1 Å of space group Amm2.", "Sm is calculated as trivalent, with its 4f electrons held in the core, so their moment and levels are left out. Its PAW file is pslibrary's, regenerated with an added f projector that was set by agreement with VASP.", "Sm's empty 4f level may really lie below the conduction band, and narrow the gap.", "The ground state's values with spin–orbit coupling are our DFT code's without it, plus the changes that VASP finds in r²SCAN, since our DFT code can't add it with our PAW files that hold 4f electrons in the core.", "The magnetic orders were compared without spin–orbit coupling, which is strong on Ir, and can change which is lowest.", "r²SCAN can choose the wrong magnetic order, or give one to a crystal that really has none."], "caution": "Some of these results are doubtful; see the notes after them.", "structure": {"cell": {"a": 6.514, "b": 7.409, "c": 6.598, "beta": 110.17}, "sites": [["Sm", "1a", 0, 0, 0], ["Sm", "1a", 0.4374, 0, 0.5607], ["Sm", "1b", 0.0452, 0.5, 0.1458], ["Sm", "1b", 0.5935, 0.5, 0.6074], ["Sm", "2c", 0.5547, 0.2471, 0.1165], ["Ir", "2c", 0.0136, 0.2517, 0.5728], ["O", "1a", 0.1055, 0, 0.6699], ["O", "1a", 0.3648, 0, 0.1954], ["O", "1a", 0.6261, 0, 0.9198], ["O", "1b", 0.4145, 0.5, 0.239], ["O", "1b", 0.6681, 0.5, 0.9675], ["O", "1b", 0.9176, 0.5, 0.4743], ["O", "2c", 0.0591, 0.291, 0.8787], ["O", "2c", 0.3123, 0.2933, 0.6073], ["O", "2c", 0.7005, 0.2108, 0.5148], ["O", "2c", 0.9462, 0.2124, 0.2545]], "relaxed_in": "r²SCAN", "starting_structure": "a calculated one from the Materials Project"}, "values": {"has_imaginary_modes": true, "most_imaginary_frequency_cm-1": -95, "most_imaginary_at": "q = (0, 0, 1/2)", "highest_frequency_cm-1": 726, "optical_frequencies_at_gamma_cm-1": [-34, 77, 79, 88, 88, 93, 104, 118, 118, 121, 131, 137, 139, 141, 145, 153, 173, 178, 179, 185, 193, 210, 222, 257, 265, 270, 275, 280, 295, 304, 314, 336, 340, 346, 358, 362, 371, 375, 380, 384, 389, 393, 394, 403, 418, 435, 445, 446, 475, 476, 482, 508, 519, 530, 549, 551, 575, 594, 621, 640, 661, 710, 724], "highest_longitudinal_frequency_at_gamma_cm-1": 726, "frequencies_at_zone_boundary_cm-1": {"q = (0, 0, 1/2)": [-95, 37, 43, 64, 67, 70, 80, 92, 103, 114, 118, 121, 126, 131, 134, 137, 145, 154, 154, 159, 162, 178, 181, 197, 213, 216, 229, 268, 272, 275, 297, 314, 324, 327, 330, 338, 339, 351, 359, 374, 374, 383, 388, 394, 397, 412, 420, 422, 443, 450, 451, 463, 465, 489, 508, 531, 554, 558, 582, 598, 612, 637, 655, 672, 706, 722], "q = (1/2, 0, 0)": [-70, 28, 36, 56, 67, 74, 75, 102, 102, 114, 115, 122, 123, 133, 134, 141, 148, 148, 151, 161, 175, 177, 188, 203, 214, 217, 230, 252, 269, 284, 290, 302, 313, 324, 324, 335, 338, 343, 355, 371, 378, 384, 387, 393, 400, 409, 411, 423, 442, 449, 457, 463, 478, 479, 506, 526, 533, 562, 583, 606, 616, 638, 659, 682, 721, 723], "q = (1/2, 0, 1/2)": [-48, 60, 76, 84, 85, 88, 93, 94, 96, 98, 110, 114, 117, 123, 132, 133, 141, 147, 153, 167, 171, 173, 178, 199, 214, 221, 231, 240, 278, 281, 284, 295, 298, 308, 316, 327, 332, 338, 364, 364, 369, 376, 394, 397, 400, 404, 414, 420, 424, 427, 447, 467, 482, 491, 525, 532, 550, 563, 573, 603, 634, 653, 655, 686, 713, 719], "q = (1/2, 1/2, 0)": [-12, 14, 41, 50, 87, 90, 96, 99, 102, 102, 117, 121, 127, 129, 144, 147, 155, 160, 164, 169, 172, 173, 177, 183, 193, 194, 250, 251, 281, 281, 288, 302, 306, 316, 319, 324, 335, 338, 349, 364, 380, 388, 393, 395, 407, 408, 421, 423, 438, 450, 458, 462, 485, 492, 512, 517, 523, 544, 573, 575, 645, 648, 655, 672, 712, 713], "q = (0, 1/2, 1/2)": [9, 35, 53, 55, 84, 93, 95, 100, 103, 104, 116, 118, 122, 132, 141, 143, 152, 154, 160, 168, 175, 177, 177, 180, 194, 196, 260, 262, 277, 292, 297, 301, 309, 315, 327, 331, 341, 347, 370, 370, 379, 386, 386, 396, 403, 408, 417, 421, 446, 451, 456, 460, 471, 485, 511, 516, 543, 549, 587, 589, 632, 636, 651, 661, 706, 715], "q = (1/2, 1/2, 1/2)": [39, 50, 77, 86, 87, 87, 94, 94, 101, 103, 112, 116, 118, 124, 126, 137, 142, 152, 161, 172, 176, 180, 182, 187, 198, 203, 234, 239, 275, 275, 290, 295, 304, 308, 317, 324, 328, 335, 352, 367, 372, 376, 385, 403, 404, 412, 421, 427, 429, 445, 462, 465, 478, 496, 502, 511, 516, 551, 607, 624, 639, 643, 658, 664, 711, 713], "q = (0, 1/2, 0)": [40, 52, 54, 65, 75, 78, 88, 92, 109, 110, 116, 116, 133, 135, 139, 139, 148, 154, 156, 160, 167, 180, 181, 189, 199, 212, 260, 270, 278, 297, 298, 302, 310, 315, 320, 338, 347, 350, 365, 376, 377, 383, 386, 393, 398, 398, 416, 416, 440, 447, 462, 481, 486, 490, 519, 523, 528, 536, 562, 572, 593, 606, 661, 671, 706, 716]}, "dispersion_cm-1": {"(ζ, 0, 0)": {"ζ = 0": [-34, 0, 0, 0, 79, 80, 88, 88, 94, 103, 118, 121, 122, 133, 137, 140, 141, 153, 158, 173, 178, 180, 192, 196, 212, 222, 257, 266, 270, 275, 283, 304, 304, 331, 336, 340, 346, 358, 362, 374, 375, 380, 385, 391, 393, 401, 408, 434, 444, 445, 466, 476, 478, 490, 514, 519, 534, 551, 553, 575, 615, 640, 661, 662, 716, 724], "ζ = 1/4*": [-55, 29, 38, 46, 57, 81, 86, 89, 100, 104, 115, 115, 126, 132, 135, 139, 147, 148, 160, 170, 174, 185, 185, 203, 213, 216, 244, 258, 266, 284, 288, 304, 304, 327, 333, 338, 345, 349, 359, 370, 373, 381, 385, 393, 395, 402, 419, 428, 444, 445, 458, 466, 475, 490, 511, 523, 531, 559, 579, 581, 616, 640, 660, 673, 719, 722], "ζ = 1/2": [-70, 28, 36, 56, 67, 74, 75, 102, 102, 114, 115, 122, 123, 133, 134, 141, 148, 148, 151, 161, 175, 177, 188, 203, 214, 217, 230, 252, 269, 284, 290, 302, 313, 324, 324, 335, 338, 343, 355, 371, 378, 384, 387, 393, 400, 409, 411, 423, 442, 449, 457, 463, 478, 479, 506, 526, 533, 562, 583, 606, 616, 638, 659, 682, 721, 723]}, "(0, ζ, 0)": {"ζ = 0": [-33, 0, 0, 0, 77, 79, 88, 88, 93, 104, 118, 118, 121, 131, 137, 139, 145, 147, 153, 173, 178, 179, 185, 193, 210, 222, 260, 265, 270, 280, 295, 300, 314, 328, 337, 340, 346, 360, 362, 371, 376, 380, 384, 389, 394, 403, 418, 435, 444, 446, 446, 475, 476, 482, 508, 526, 530, 549, 560, 575, 594, 621, 655, 683, 710, 726], "ζ = 1/4*": [-10, 29, 42, 62, 71, 76, 85, 93, 98, 106, 116, 122, 127, 131, 135, 138, 145, 154, 157, 163, 173, 183, 186, 191, 202, 218, 260, 268, 275, 281, 296, 306, 316, 329, 333, 340, 342, 351, 361, 369, 374, 383, 386, 389, 393, 403, 418, 426, 442, 449, 454, 469, 481, 500, 513, 520, 529, 541, 563, 572, 593, 615, 657, 678, 707, 722], "ζ = 1/2": [40, 52, 54, 65, 75, 78, 88, 92, 109, 110, 116, 116, 133, 135, 139, 139, 148, 154, 156, 160, 167, 180, 181, 189, 199, 212, 260, 270, 278, 297, 298, 302, 310, 315, 320, 338, 347, 350, 365, 376, 377, 383, 386, 393, 398, 398, 416, 416, 440, 447, 462, 481, 486, 490, 519, 523, 528, 536, 562, 572, 593, 606, 661, 671, 706, 716]}, "(0, 0, ζ)": {"ζ = 0": [-34, 0, 0, 0, 79, 80, 88, 88, 94, 103, 118, 118, 123, 132, 137, 140, 141, 153, 161, 173, 178, 180, 193, 194, 212, 222, 257, 268, 270, 275, 281, 304, 308, 324, 336, 342, 346, 358, 362, 375, 378, 380, 384, 390, 393, 394, 403, 434, 445, 445, 467, 476, 480, 488, 514, 519, 544, 551, 552, 594, 614, 640, 651, 661, 711, 724], "ζ = 1/4*": [-71, 28, 36, 56, 63, 74, 84, 89, 102, 102, 115, 118, 123, 132, 134, 143, 149, 151, 160, 166, 171, 182, 184, 201, 213, 216, 238, 268, 271, 276, 294, 304, 316, 325, 331, 339, 348, 352, 358, 373, 379, 382, 385, 394, 395, 401, 408, 435, 441, 444, 459, 469, 471, 496, 507, 538, 549, 555, 556, 596, 613, 639, 659, 661, 709, 723], "ζ = 1/2": [-95, 37, 43, 64, 67, 70, 80, 92, 103, 114, 118, 121, 126, 131, 134, 137, 145, 154, 154, 159, 162, 178, 181, 197, 213, 216, 229, 268, 272, 275, 297, 314, 324, 327, 330, 338, 339, 351, 359, 374, 374, 383, 388, 394, 397, 412, 420, 422, 443, 450, 451, 463, 465, 489, 508, 531, 554, 558, 582, 598, 612, 637, 655, 672, 706, 722]}}, "density_of_states": {"bin_width_cm-1": 40, "percent_of_modes": [2, 5, 10, 11, 8, 3, 4, 7, 7, 9, 6, 6, 4, 4, 3, 3, 4, 3, 1], "percent_imaginary": 0.9}, "mean_frequency_cm-1": null, "zero_point_energy_meV_per_atom": null, "vibrational_entropy_J_per_K_mol_atoms": null, "isochoric_heat_capacity_J_per_K_mol_atoms": null}, "ground_state": {"method": "r²SCAN", "program": "our DFT code", "energy_above_hull_meV_per_atom": 2, "magnetic_order_without_4f_moments": "antiferromagnetic"}, "notes_on_the_results": {"notes": ["There are imaginary modes at 5 of the 8 wavevectors that were calculated. The lowest calculated mode is 95i cm⁻¹ at q = (0, 0, 1/2). It has 64% of its kinetic energy on O and 33% on Sm. O moves furthest. So the crystal would distort at 0 K, unless zero-point motion prevents it. Heat can make such a structure stable, which harmonic phonons can't show.", "The sums over the modes don't count as values, since they need every mode to be real. With every imaginary mode, which is 0.9% of all, taken as a real one of the same size, the sums over the zone give a mean frequency of 316 cm⁻¹, a zero-point energy of 58.8 meV per atom, and at 298 K an entropy of 23.1 and a heat capacity of 20.0 J/(K·mol of atoms). The lowest gap in the spectrum runs from 686 to 704 cm⁻¹.", "The forces are those of its calculated antiferromagnetic order at 0 K.", "The remaining notes are on the crystal's structure and ground state.", "The crystal's relaxation began in space group Cmcm with 22 atoms in the primitive cell, and didn't keep that symmetry.", "The pattern of the opposed spins is in doubt, since the order that was lowest in rougher runs seems to lack a change of structure by which the ground state gained.", "The ground state's band edges weren't searched for again with spin–orbit coupling, so its gap with that may be too wide.", "Without a U, the gap in r²SCAN of a compound with moments on an open d shell can be several times too narrow.", "By the formula's charges, its Ir has four 5d electrons, and in an octahedron spin–orbit coupling usually leaves such an ion with no moment (J = 0). So the real crystal may well have no moments on Ir, and no order of them. In our tests K₂OsBr₆ and Ba₂YIrO₆ kept their moments even with the coupling, though both are really non-magnetic (Warzanowski et al., doi:10.1103/PhysRevB.108.125120, 2023; and Hammerath et al., arXiv:1707.06027, 2017)."]}, "run_times": {"this_property": ["Our DFT code, r²SCAN single point, 327 runs (spin-polarised): from 63 s (22 atoms, 256 k-points) to 7.3 min (44 atoms, 128 k-points) on 16 vCPUs, summing to 18 h.", "Our DFT code, PBEsol+U single point, 9 runs (spin-polarised): from 48 s (22 atoms, 128 k-points) to 4.0 min (44 atoms, 96 k-points) on 16 vCPUs (AMD EPYC), summing to 14 min.", "Our DFT code, PBEsol+U search for the lowest filling of the orbitals (44 atoms, 9 k-points, spin-polarised, light settings): 85 s on 16 vCPUs (AMD EPYC).", "Our DFT code, PBEsol+U relaxation (44 atoms, 36 k-points, spin-polarised, 7 steps): 10 min on 16 vCPUs (AMD EPYC).", "Our DFT code, PBEsol+U single point with band energies, 2 runs (22 atoms, 128 k-points, spin-polarised): 83 s (bands at 103 k-points) and 2.1 min (bands at 196 k-points) on 16 vCPUs (AMD EPYC).", "Our DFT code, PBEsol+U DFPT permittivity and Born charges with their ground state (22 atoms, 128 k-points, 512-point k-mesh for the field's response in a reduced basis, spin-polarised): 10 min on 32 vCPUs (Intel Xeon).", "phonopy, phonon spectrum and thermal properties from given force constants (22 atoms): 7 s on 4 vCPUs (AMD EPYC).", "phonopy, phonon density of states from given force constants (22 atoms): 3 s on 4 vCPUs (AMD EPYC).", "phonopy, phonon dispersion from given force constants (22 atoms): 2 s on 4 vCPUs (AMD EPYC).", "Together these used 296 vCPU-hours."]}}